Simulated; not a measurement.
{"formula": "Zn2Sn2As3P", "space_group": "C2", "property": "effective masses", "method": {"name": "r²SCAN+rVV10 without spin–orbit coupling or phonons, as the bare bands' conductivity masses, averaged over each edge's carriers at 300 K", "program": "The DFT code and BoltzTraP2 26.3.1", "known_error": "In our tests against HSE06 with spin–orbit coupling, r²SCAN's mean masses were 8% off for the electrons of 12 semiconductors and 13% off for the holes of nine, which were mostly too light."}, "notes": ["A carrier's mass is the harmonic mean over directions.", "The distance to the next band is the least at one k-point, among the states within 0.1 eV of the edge.", "Spin–orbit coupling on its heavy atoms can change the masses markedly."], "caution": "The crystal's structure or ground state is in some doubt; see the notes after the results.", "values": {"electron_mass_mₑ": 0.053, "electron_masses_by_direction_mₑ": {"at 28° from a": 0.049, "along b": 0.052, "at 28° from the normal to the ab plane": 0.058}, "electron_density_of_states_mass_mₑ": 0.048, "effective_density_of_conduction_states_at_300_K_per_cm3": 2.6e+17, "conduction_bottom_at": "Γ", "distance_to_the_next_conduction_band_eV": 0.76, "hole_mass_mₑ": 0.36, "hole_masses_by_direction_mₑ": {"at 19° from a": 0.23, "along b": 0.36, "at 19° from the normal to the ab plane": 0.8}, "hole_density_of_states_mass_mₑ": 0.71, "effective_density_of_valence_states_at_300_K_per_cm3": 1.5e+19, "valence_top_at": "Γ", "distance_to_the_next_valence_band_eV": 0.0}, "structure": {"cell": {"a": 12.963, "b": 5.793, "c": 5.776, "beta": 116.41}, "sites": [["Zn", "4c", 0.1207, 0, 0.8608], ["Sn", "4c", 0.1243, 0.4877, 0.3778], ["As", "2a", 0, 0.7659, 0], ["As", "4c", 0.25, 0.7416, 0.7769], ["P", "2b", 0, 0.2249, 0.5]], "relaxed_in": "r²SCAN+rVV10", "starting_structure": "a calculated one from the Open Quantum Materials Database"}, "ground_state": {"method": "r²SCAN+rVV10", "program": "dft", "energy_above_hull_meV_per_atom": 2, "magnetic_order": "none"}, "notes_on_the_results": {"notes": ["The remaining notes are on the crystal's structure and ground state.", "At its size, the gap in r²SCAN+rVV10 is typically 20 to 40% too narrow, by our tests, and can be under half the real one."]}, "run_times": {"this_property": ["r²SCAN+rVV10 single point with band energies, 5 runs (8 atoms, 135 k-points): from 12 s (bands at 72 k-points) to 52 s (bands at 297 k-points) on 16 vCPUs, summing to 2.6 min.", "r²SCAN+rVV10 single point with band energies (8 atoms, 135 k-points, bands at 14 k-points): 25 s on 4 vCPUs (AMD EPYC).", "BoltzTraP2, band interpolation and Boltzmann transport (8 atoms, 5 bands, 612 irreducible k-points): 24 s on 4 vCPUs (AMD EPYC).", "Together these used 44 vCPU-minutes."]}}